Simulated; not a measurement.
{"formula": "AcPtSn2", "space_group": "Cmcm", "property": "Bader charges", "method": {"name": "r²SCAN, with Bader's analysis of the density", "program": "our DFT code", "known_error": "In our tests on over 100 crystals, our DFT code's and VASP's mean charges of an element differed by 0.01 e in the median, and by about 0.3 e at most, in perchlorates, where our DFT code's match a calculation with all the electrons."}, "notes": ["Sites are numbered by element in the order of the structure's list, and are given only where an element's atoms differ by 0.05 e or more.", "A Bader charge is not an oxidation state: in a salt it's usually smaller, and in an alloy it also counts how the atoms share the space.", "Our own script averages the atoms' charges, and gives any maximum of the density on a bond between two like atoms of a non-metal or metalloid to those atoms.", "Electrons between the atoms, as in an electride, count as an atom's unless the density has a maximum there.", "The values leave out spin–orbit coupling."], "caution": "The crystal's structure or ground state is in some doubt; see the notes after the results.", "structure": {"cell": {"a": 4.667, "b": 19.175, "c": 4.748}, "sites": [["Ac", "4c", 0, 0.1101, 0.25], ["Pt", "4c", 0, 0.3207, 0.25], ["Sn", "4c", 0, 0.4586, 0.25], ["Sn", "4c", 0, 0.7491, 0.25]], "relaxed_in": "r²SCAN", "starting_structure": "a calculated one, made by putting other elements into a structure from the Materials Project or the Crystallography Open Database and relaxing it with the learned potential PET-OMat"}, "values": {"mean_charges_e": {"Ac": 1.72, "Pt": -1.5, "Sn": -0.11}, "charges_of_unlike_sites_e": {"Sn1": -0.61, "Sn2": 0.4}, "mean_basin_volumes_Å3": {"Ac": 27.1, "Pt": 26.7, "Sn": 26.2}}, "ground_state": {"method": "r²SCAN", "program": "our DFT code", "energy_above_hull_meV_per_atom": 0, "magnetic_order": "none"}, "notes_on_the_results": {"notes": ["The remaining notes are on the crystal's structure and ground state.", "Learned potentials relaxed some other structures of this formula and put them higher, and DFT didn't calculate them, so one may still be lower."]}, "run_times": {"this_property": ["Our DFT code, r²SCAN single point with Bader charges (8 atoms, 540 k-points): 1.7 min on 4 vCPUs (Intel Xeon)."]}}